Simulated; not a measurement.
{"formula": "RuAsTe", "space_group": "P2_1/c", "property": "surface energy and band edges", "of": {"face": "(0 1 0)", "termination": "As, with Te at 0.12 Å beneath it as cut"}, "method": {"name": "r²SCAN on a slab, with HSE06 for the band edges that are marked so", "program": "dft", "known_error": "In our tests on ten faces, ionisation energies were on average 0.4 eV off in HSE06 and 0.8 in r²SCAN, and up to 1.1 and 1.7 too low (MgO), and seven faces' affinities 0.3 and 0.4 eV off on average, and up to 0.9 and 1.2; the surface energy is untested."}, "notes": ["The band edges are the crystal's own, and leave out the face's states in the gap.", "The cut breaks 5.3 Ru–As (2.44 Å) and 5.3 Ru–Te (2.67 Å) bonds per nm², for the two new faces together.", "The slab is bare and stoichiometric. A learned potential (PET-OMat) chose its cut and starting positions, from which r²SCAN relaxed it, with its middle held. A reconstruction may have been missed.", "The values leave out spin–orbit coupling."], "caution": "The crystal's structure or ground state is in some doubt; see the notes after the results.", "values": {"surface_energy_J_per_m2": 1.12, "ionisation_energy_eV": 5.34, "electron_affinity_eV": 4.26, "ionisation_energy_hse06_eV": 5.59, "electron_affinity_hse06_eV": 3.95, "gap_at_face_eV": 0.64, "empty_surface_states_below_conduction_bottom_eV": 0.43, "tensile_surface_stress_averaged_over_directions_N_per_m": 0.5, "outer_atoms_move_out_from_slab_middle_A": {"As": -0.01}}, "structure": {"cell": {"a": 6.396, "b": 6.327, "c": 6.439, "beta": 113.39}, "sites": [["Ru", "4e", 0.215, 0.009, 0.2056], ["As", "4e", 0.1462, 0.1436, 0.8309], ["Te", "4e", 0.344, 0.6247, 0.134]], "relaxed_in": "r²SCAN", "starting_structure": "a calculated one from the Materials Project", "slab": {"atoms": 36, "thickness_A": 19.0, "surface_cell": {"a": 6.4, "b": 6.44, "gamma": 113.4}}}, "ground_state": {"method": "r²SCAN", "program": "dft", "energy_above_hull_meV_per_atom": 0, "magnetic_order": "none"}, "notes_on_the_results": {"notes": ["The band edges in HSE06 rest on its gap for the crystal, of 1.64 eV. In our tests on eight semiconductors of Ru or Ir, HSE06's gaps were 0.3 eV wider than measured on average, and r²SCAN's were the nearer in six.", "The remaining notes are on the crystal's structure and ground state.", "Without spin–orbit coupling, a narrow gap in r²SCAN of a compound of Sb, Te, Hg or Tl can be too wide as well as too narrow."]}, "run_times": {"this_property": ["The learned potential PET-OMat, first guess at the structure, which DFT may not use (12 atoms): 9 s on 4 vCPUs (AMD EPYC).", "The learned potential PET-OMat, screening and relaxations of candidate slabs, 3 runs (at most 128 atoms): from 62 s (1 face) to 2.8 min (14 faces) on 16 vCPUs (AMD EPYC), summing to 4.9 min.", "r²SCAN relaxation in a fixed cell, 2 runs (cell with vacuum, 5 steps): 59 s (24 atoms, 9 k-points) and 99 s (36 atoms, 16 k-points) on 4 vCPUs.", "r²SCAN relaxation in a fixed cell (24 atoms, 9 k-points, cell with vacuum, 6 steps): 12 s on 16 vCPUs (AMD EPYC).", "r²SCAN relaxation in a fixed cell (24 atoms, 36 k-points, cell with vacuum, 6 steps): 4 s on one H100 GPU.", "r²SCAN single point, 3 runs: from 14 s (12 atoms, 150 k-points) to 43 s (24 atoms, 25 k-points, cell with vacuum) on 4 vCPUs, summing to 81 s.", "r²SCAN single point (36 atoms, 25 k-points, cell with vacuum): 24 s on 16 vCPUs (AMD EPYC).", "r²SCAN single point, 2 runs: 3 s (12 atoms, 891 k-points) and 4 s (24 atoms, 81 k-points, cell with vacuum) on one H100 GPU.", "r²SCAN single point with band energies, 2 runs: 11 s (12 atoms, 36 k-points, bands at 1 k-point) and 3.3 min (36 atoms, 25 k-points, bands at 16 k-points, cell with vacuum) on 4 vCPUs.", "HSE06 single point with band energies (12 atoms, 72 k-points, bands at 6 k-points): 39 s on 16 vCPUs (AMD EPYC).", "r²SCAN single point with band energies (12 atoms, 72 k-points, bands at 1 k-point): 15 s on 4 vCPUs (AMD EPYC).", "r²SCAN single point with band energies (36 atoms, 25 k-points, bands at 20 k-points, cell with vacuum): 57 s on 16 vCPUs (AMD EPYC).", "r²SCAN single point, 2 runs (24 atoms, 9 k-points, cell with vacuum): 24 to 27 s each on 4 vCPUs (AMD EPYC).", "r²SCAN single point, 4 runs (cell with vacuum): from 14 s (24 atoms, 16 k-points) to 73 s (36 atoms, 81 k-points) on 16 vCPUs (AMD EPYC), summing to 2.5 min.", "HSE06 single point, 3 runs (24 atoms, cell with vacuum): from 45 s (9 k-points) to 2.1 min (16 k-points) on 16 vCPUs (AMD EPYC), summing to 4.0 min.", "r²SCAN relaxation in a fixed cell, 3 runs (cell with vacuum): from 17 s (24 atoms, 9 k-points, 5 steps) to 62 s (36 atoms, 36 k-points, 4 steps) on 16 vCPUs (AMD EPYC), summing to 2.0 min.", "Together these used 4.8 vCPU-hours and 11 s of an H100.", "These runs were for 3 cuts of its faces together."]}}